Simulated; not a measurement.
{"series": "Capture at the levels of La_Hf–La_Hf in Hf₀.₅Zr₀.₅O₂ in hafnia's polar orthorhombic form, with Hf and Zr in alternate (001) planes", "what_changes": "the charge", "about": "These values are gathered from the members' own records, and the series may have further members that aren't given here. A pair of members is compared in the methods that have both. The methods disagree on it if two put it in opposite orders, each by more than any stated margin, and it's otherwise too close to tell if one is within that margin. Signs are counted likewise. A percentage is null where the mean size is within the margin. Agreement between methods doesn't show that they're right.", "quantities": [{"quantity": "the level above the valence band, in eV", "methods_and_checks": ["DFT, in supercells of 120 to 224 sites, with the screened hybrid HSE06, r²SCAN with 1/ε∞ of exact exchange (DD-r²SCAN), the middle-range hybrid HISS and plain r²SCAN. Each has its own band edges and its own curves, along the line between the two charges' minima. A small v is a vacancy. HSE06's levels passed their lab check, missing 55 measured ones, mostly in Si, Ge and GaN, by 0.13 eV on average (10% of the gap), while HISS's and r²SCAN's failed it. HSE06's differences within a host missed by 0.14 eV, nearly their own mean size, its only three in oxides were about 0.4 eV too shallow, and no gate oxide or silicon nitride was checked."], "members": [{"member": "(+1/0)", "note": "Its own record has further notes.", "HSE06": 0.65, "HISS": 1.07, "r²SCAN": 0.06}, {"member": "(-1/-2)", "note": "-1 is never the stable charge. Its own record has further notes.", "HSE06": 0.91, "DD-r²SCAN": 1.27, "HISS": 1.33, "r²SCAN": 0.32}]}, {"quantity": "the mean of the two charges' relaxation energies, in eV", "methods_and_checks": ["DFT, in supercells of 120 to 224 sites, with the screened hybrid HSE06, r²SCAN with 1/ε∞ of exact exchange (DD-r²SCAN), the middle-range hybrid HISS and plain r²SCAN. Each has its own band edges and its own curves, along the line between the two charges' minima. A small v is a vacancy. These missed their lab check: 20 in HSE06, mostly in GaN, were too large by 0.17 eV on average (53% of their mean), as an offset and not a factor, though changes within a host were good to 28%."], "members": [{"member": "(+1/0)", "note": "Its own record has further notes. r²SCAN's rests on an extended curve.", "HSE06": 1.22, "DD-r²SCAN": 1.29, "HISS": 1.48, "r²SCAN": 0.83}, {"member": "(-1/-2)", "note": "-1 is never the stable charge. Its own record has further notes. r²SCAN's rests on an extended curve.", "HSE06": 1.24, "DD-r²SCAN": 1.32, "r²SCAN": 0.83}]}, {"quantity": "the classical barrier to capturing an electron, in eV, where the level is in the gap and the curves give one under 2.5", "methods_and_checks": ["DFT, in supercells of 120 to 224 sites, with the screened hybrid HSE06, r²SCAN with 1/ε∞ of exact exchange (DD-r²SCAN), the middle-range hybrid HISS and plain r²SCAN. Each has its own band edges and its own curves, along the line between the two charges' minima. A small v is a vacancy. These missed their lab check: half of 16 in HSE06 were 0.12 to 2.3 eV where the measured activation energy is under 0.09, so a high one doesn't show that the real capture is slow."], "members": [{"member": "(+1/0)", "note": "Its own record has further notes. DD-r²SCAN's rests on an extended curve."}, {"member": "(-1/-2)", "note": "-1 is never the stable charge. Its own record has further notes."}]}, {"quantity": "the classical barrier to capturing a hole, in eV, where the level is in the gap and the curves give one under 2.5", "methods_and_checks": ["DFT, in supercells of 120 to 224 sites, with the screened hybrid HSE06, r²SCAN with 1/ε∞ of exact exchange (DD-r²SCAN), the middle-range hybrid HISS and plain r²SCAN. Each has its own band edges and its own curves, along the line between the two charges' minima. A small v is a vacancy. These missed their lab check: half of 16 in HSE06 were 0.12 to 2.3 eV where the measured activation energy is under 0.09, so a high one doesn't show that the real capture is slow."], "members": [{"member": "(+1/0)", "note": "Its own record has further notes. HSE06's, DD-r²SCAN's and r²SCAN's rest on an extended curve.", "HSE06": 0.04, "DD-r²SCAN": 0.0, "HISS": 0.01}, {"member": "(-1/-2)", "note": "-1 is never the stable charge. Its own record has further notes. HSE06's, DD-r²SCAN's, HISS's and r²SCAN's rest on an extended curve.", "HSE06": 0.01, "DD-r²SCAN": 0.0, "HISS": 0.0, "r²SCAN": 0.02}]}]}